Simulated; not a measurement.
{"material": "amorphous Ni₅₄Si₂₇Zr₁₉", "nominal_atomic_percent": {"Ni": 54.0, "Si": 27.0, "Zr": 19.0}, "how_its_cells_were_made": "The learned potential PET-MAD-S 1.6 cooled 6 melts of about 100 atoms (starting temperature 2000 to 2300 K) at 22 to 26 K/ps, with its pressure corrected to DFT's, to 45% of their starting temperature, and then to 300 K in a few ps. VASP, in r²SCAN at one k-point, without spin, then relaxed each glass's atoms and volume at 0 K. So fast a quench leaves more disorder than a real glass has, and the composition may really crystallise or unmix.", "cell": "Number 6 of 6. One cell's values scatter about the glass's.", "atoms_in_the_cell": {"Ni": 54, "Si": 27, "Zr": 19}, "structure": {"method": "A learned potential's quench, relaxed in r²SCAN by VASP.", "cubic_cell_side_angstrom": 10.963, "positions_angstrom": {"Ni": [[1.7, 6.42, 4.27], [6.63, 1.33, 4.8], [7.89, 3.72, 8.77], [8.52, 9.62, 5.71], [4.73, 10.56, 3.79], [2.08, 10.88, 8.38], [3.86, 4.12, 1.26], [0.63, 4.5, 3.14], [7.65, 0.99, 2.28], [6.14, 8.75, 5.29], [10.93, 1.53, 5.68], [8.78, 6.14, 1.15], [2.77, 7.81, 9.28], [4.14, 9.64, 8.98], [3.91, 5.66, 5.5], [1.77, 2.85, 1.61], [6.21, 7.88, 9.66], [0.03, 4.32, 9.22], [7.79, 5.1, 4.71], [6.28, 4.97, 6.63], [3.94, 6.39, 2.67], [8.32, 1.22, 10.71], [2.49, 3.38, 8.45], [7.74, 7.25, 6.52], [5.15, 4.35, 8.79], [6.3, 1.93, 9.48], [9.18, 4.6, 2.69], [5.68, 3.7, 4.69], [10.75, 10.57, 7.14], [0.49, 0.51, 3.15], [2.9, 1.34, 3.17], [0.42, 9.82, 1.41], [0.03, 4.69, 0.79], [7.59, 3.24, 1.09], [9.36, 8.46, 0.81], [0.62, 8.62, 8.43], [1.43, 6.21, 10.44], [1.0, 9.04, 3.79], [2.35, 9.88, 10.67], [3.91, 0.42, 1.22], [6.94, 9.19, 7.71], [2.25, 6.88, 6.78], [7.23, 9.63, 1.72], [9.83, 2.81, 7.29], [9.43, 9.72, 3.13], [7.01, 5.37, 10.57], [5.88, 2.33, 7.06], [9.74, 3.42, 4.78], [3.32, 1.71, 6.99], [2.4, 7.88, 1.3], [1.06, 2.1, 10.1], [9.0, 1.07, 4.3], [5.78, 8.0, 2.88], [7.98, 9.69, 10.04]], "Si": [[9.79, 2.35, 9.47], [9.19, 9.13, 7.92], [2.63, 9.97, 2.52], [2.14, 4.03, 10.6], [6.08, 10.61, 9.24], [2.62, 9.07, 7.2], [5.9, 6.48, 4.84], [6.92, 6.0, 8.46], [0.65, 8.29, 10.73], [9.18, 10.64, 1.11], [4.12, 3.83, 6.76], [9.07, 4.35, 10.71], [0.97, 2.52, 3.99], [7.12, 7.56, 0.78], [4.4, 1.74, 4.95], [10.18, 5.66, 4.5], [2.09, 5.53, 1.68], [0.96, 1.77, 7.73], [2.92, 5.55, 8.54], [10.49, 10.4, 4.93], [0.54, 6.3, 8.18], [6.24, 0.51, 0.5], [7.77, 3.04, 6.03], [7.13, 10.27, 3.91], [7.77, 3.02, 3.46], [5.61, 3.6, 10.91], [1.61, 0.74, 0.88]], "Zr": [[3.22, 4.04, 3.75], [10.87, 7.86, 5.91], [5.32, 2.2, 2.39], [6.28, 5.25, 2.31], [4.85, 7.34, 7.43], [10.64, 10.72, 9.8], [5.07, 10.67, 6.66], [3.52, 8.2, 4.55], [2.13, 0.12, 5.37], [10.95, 7.13, 2.3], [10.1, 2.33, 1.66], [3.81, 1.45, 9.84], [4.77, 9.15, 0.66], [8.21, 7.56, 3.67], [9.27, 7.05, 9.62], [4.39, 6.2, 10.77], [8.15, 0.79, 7.7], [9.2, 5.21, 7.04], [1.23, 4.39, 6.16]]}}, "density": {"method": "The volume that VASP's r²SCAN gave after the learned potential's quench.", "known_error": "Against 31 measured amorphous metals it was 3% high on average, and its root-mean-square error in a change was 9%.", "g_per_cm3": 7.13}, "resistivity": {"method": "Calculated by the Kubo–Greenwood formula, in r²SCAN without spin, by our plane-wave PAW DFT code, at 500 eV on a shifted 3×3×3 mesh. The formula's delta function is broadened to a half-width of 0.1 eV at 1/e of its height. The conductivity is averaged over the axes. The structure is VASP's relaxed one, with no thermal motion, so the temperature enters only by the Fermi function. Spin–orbit coupling, localisation beyond the cell, and a real sample's impurities, voids and surfaces are left out.", "known_error": "It narrowly missed our bar on 93 measured amorphous metals with under 40% of Mn, Fe and Co. It was about 10% low on average, and the root-mean-square error of the logarithm was 26% (32% among films), against 53% for one constant. By a split made afterwards, the 71 that are based on transition metals give 21% against 28%, with 83% of clearly different pairs in the right order, where our bar is 85%. All ten that measure over 300 µΩ cm came out at 0.4 to 0.7 of that. Only one of the 93 held nitrogen, and none was a boride or phosphide of an early transition metal.", "at_300_k_microohm_cm": 214.0, "at_other_broadenings_microohm_cm": {"0.05 eV": 221.0, "0.2 eV": 197.0, "0.4 eV": 178.0}, "notes_on_the_results": {"cautions": ["The ten checked alloys that were calculated at over 200 µΩ cm came out at 0.5 to 1.4 of their measured values, and mostly too low."]}}, "density_of_states": {"method": "Our sums over the same levels, in r²SCAN without spin, by our plane-wave PAW DFT code, each broadened by exp(−x²/s²) with s = 0.15 eV, and counting both spins.", "known_error": "It wasn't checked against measurements. A measured Sommerfeld coefficient is larger than the bare one, by the electrons' coupling to vibrations and spins.", "at_the_fermi_level_per_ev_and_atom": 0.56}, "run_times": ["r²SCAN ground state and Kubo–Greenwood sums in our DFT code (100 atoms): 185 s on 16 vCPUs (AMD EPYC)."]}